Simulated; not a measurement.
{"reaction": "[Cu(H₂O)₄]⁺ + H₂NSO₃⁻ ⇌ [Cu(H₂NSO₃)(H₂O)₃] + H₂O", "what": "Binding of H₂NSO₃⁻, to give Cu(I) with 1 × sulfamate, at a net charge of 0", "ligand": {"name": "sulfamate", "as_a_neutral_molecule": "H₃NSO₃", "SMILES_without_its_movable_protons,_and_with_its_donors_numbered": "[O-:1]S([NH2:4])(=[O:2])=[O:3]"}, "about": "An equilibrium in water at 25 °C and infinite dilution, of the sort that decides what wet etches, cleans and polishes dissolve and keep in solution. A complex here has one central atom, and is given in its lowest form found, with whatever number of bound waters that has. Ions and ligands are crossed to fill series, so many of these species would really precipitate, polymerise or react further, or form too slowly to be seen, and none of that is considered.", "series": ["Binding of H₂NSO₃⁻, to give M(I) with 1 × sulfamate, at a net charge of 0", "Binding of L, with a charge of −1, to give Cu(I) with 1 × L, at a net charge of 0", "Binding of H₂NSO₃⁻, to give Cu(I) with n × sulfamate, at a net charge of +1 − n"], "method": {"solvent": "There are two models of the water, both inside a continuum. The fuller one gives each solute 12 explicit outer waters, beyond any that are bound to its centre. The other has no outer waters. The continuum has no hydrogen bonds, and hydrates small or highly charged ions too weakly, so without outer waters a reaction that neutralises charge is often too favourable by many powers of ten.", "structures": "The learned potential OrbMol-v2, with a cheap continuum and corrections from DFT, searched the number of bound waters, the donors, the protons' places, the shape and the conformation. The lowest forms were then relaxed in B3LYP-D4 by PySCF, in C-PCM water with SMD's radii, with def2-SVP on H to F, def2-TZVP on heavier atoms (less the main groups' f functions), and diffuse functions on N, chalcogens and halogens. They were ranked by their free energy in ωB97M-V, the main method, less 8 kJ/mol for each bound water, which is our estimate of its gain from outer waters. The lowest was given outer waters, as were any close second and any likely form with one or two more bound waters, which may last only among outer ones. The lowest of those was then taken, by that method and the potential's vibrations, or by DFT's own where those were in doubt. It's used in every method. The model with no outer waters uses the form from which that cluster was begun, which needn't be its own lowest. Except under its clusters, a species is described below as it is with no outer waters.", "outer_waters": "The learned potential searched about 250 arrangements of the outer waters on that form, and B3LYP-D4 relaxed the whole of the likeliest cluster in which the solute keeps its protons and ligands. Its vibrations are from one-sided differences of DFT's forces, less the potential's estimate of their anharmonic error. A solute X has the chemical potential of X(H₂O)₁₂, less that of (H₂O)₁₂ at a twelfth of the liquid's concentration. One minimum so stands for the liquid's many arrangements. Bound waters may come off as it relaxes, which leaves more than 12 outer ones, and those further ones are subtracted at water's own chemical potential. The solute's conformation isn't searched again among the waters, so it may keep an inner hydrogen bond that they would really open. A free ligand, or an ion with only water's ligands, usually has the mean of two or three independent searches. Any CCSD(T) value with outer waters is ωB97M-V's, plus what CCSD(T) changes in the reaction without them, in which each proton is for this counted as H₃O⁺ less H₂O. There is none if a species has another form among the waters.", "free_energies": "All methods share the terms for nuclear motion: a rigid rotor with B3LYP-D4's unscaled harmonic vibrations, from differences of its forces, with Grimme's free-rotor entropy for modes under about 100 cm⁻¹. Small imaginary wavenumbers, which waters' nearly free turns often give, count as real. The terms include the spin's multiplicity and the symmetry number, which for a complex and its clusters is that of its donors on the nearest ideal polyhedron, halved if it's chiral and its ligand isn't. A linear complex has the whole molecule's, if that is larger. Other forms, conformers and orbital degeneracy aren't counted. Solutes are at 1 mol/L, and water is the pure liquid.", "energies": "Final energies are single points by PySCF, in the def2-TZVPD basis with density fitting, in SMD's continuum of water at 25 °C, with SMD18's radii for Br and I and at least 2 Å for each metal. Elements past Kr have def2's scalar-relativistic core potentials, and there is no other relativity, no spin–orbit coupling and no counterpoise correction. The second continuum is C-PCM, with 1.2 times the van der Waals radii (1.32 Å for H, and at least 2.4 Å for metals) and no surface tensions. The values in a vacuum are on the same structures. There most ions with two or more negative charges don't bind their last electrons, which only the basis holds in. CCSD(T) is a composite estimate of its basis limit in a vacuum, with ωB97M-V's solvation energy added: Hartree–Fock in quadruple zeta, MP2's correlation extrapolated from triple and quadruple zeta (both by PySCF), and Psi4's DLPNO-CCSD(T) less its local MP2 in triple zeta, with its normal cut-offs, but for a tight one on pairs and looser ones on triples. The bases are jun-cc-pV(n+d)Z for H, B to F and Al to Cl, cc-pwCVnZ for the d block, and aug-cc-pwCVnZ less its highest diffuse shell for the heavier p block, with core potentials from Cu on. The d block's outer cores and the heavier p block's d shells are correlated, and other cores are frozen. On 14 small reactions of ours, the local approximation was 0.014 eV (0.6% of their mean size) from canonical CCSD(T) on average, and at most 0.04 eV (3%), and bound every complex a little too weakly.", "water": "With outer waters, a water molecule's chemical potential is the step from (H₂O)₁₂ to (H₂O)₁₃, by the means of about 16 searches of each. Without them, it's that of one molecule in the continuum, at 55.34 mol/L.", "properties": "Charges, spins and Wiberg's bond orders are of ωB97M-V's orbitals in SMD, in intrinsic atomic orbitals that are built on the free atoms' Hartree–Fock orbitals. The frontier levels are that calculation's too, where the lowest empty one is often a diffuse state, and the dipole is about the centre of mass.", "tests": "Of 464 species that were searched again with twice the starts, 13 came out over 14 kJ/mol lower with outer waters, which is 2.5 powers of ten in a constant, and 13 as much higher. The largest fall was 25 kJ/mol. Of 925 searches of outer waters on ions that had several, 1 ended over 25 kJ/mol above their middle one, or the lower of two. Such a stray is left out, but wouldn't be noticed in a complex with a ligand, which nearly always has only one. In 189 reactions with no outer waters, ωB97M-V/def2-QZVPPD was 2.9 kJ/mol from the main method on average (4.2% of their free energies' mean size). In 189 reactions with no outer waters, ωB97M-V by Psi4 was 0.9 kJ/mol from the main method on average (1.3% of their free energies' mean size).", "runs": "The runs below include those on rival forms, whose warnings needn't apply to the forms that are used."}, "free_energy's_parts_kJ_per_mol": {"ωB97M-V energy in a vacuum": -454.2, "ωB97M-V SMD solvation": 401.5, "B3LYP-D4 nuclear motion, with spin and symmetry": 35.4, "total with no outer waters": -17.4, "ωB97M-V change to the model with outer waters": -3.0, "total with 12 outer waters": -20.4}, "species": [{"species": "[Cu(H₂O)₄]⁺", "spin": "singlet", "coordination_number": 4, "shape": "tetrahedral", "bonds_to_the_centre": [{"donor": "H₂O", "B3LYP-D4_lengths_Å": [2.13, 2.135, 2.158, 2.171], "ωB97M-V_bond_orders": [0.12, 0.11, 0.1, 0.1]}], "ωB97M-V_charges_e": {"Cu": 0.76, "H₂O, on average": 0.06}, "most_positive_proton": {"on": "O", "ωB97M-V_charge_e": 0.43, "B3LYP-D4_bond_length_Å": 0.97}, "ωB97M-V_levels_eV": {"highest filled": -8.526, "lowest empty": 0.333}, "ωB97M-V_dipole_D": 4.19, "ωB97M-V_SMD_solvation_energy_kJ_per_mol": -285.2, "CCSD_T1_diagnostic": 0.0129, "B3LYP-D4_zero_point_energy_kJ_per_mol": 247.7, "B3LYP-D4_symmetric_stretch_of_the_bonds_to_the_centre_cm⁻¹": 277, "symmetry_number": 12, "searched": {"relaxations by the learned potential": 264, "constitutions ranked by DFT": 9, "forms that DFT began to relax": 6}, "other_forms": [{"form": "[Cu(H₂O)₃]⁺", "spin": "singlet", "shape": "T-shaped", "donors": {"H₂O": 3}}, {"form": "[Cu(H₂O)₂]⁺", "spin": "singlet", "shape": "linear", "donors": {"H₂O": 2}}], "forms_compared_with_outer_waters": {"about": "Each is from its own search, and as DFT left it. Their free energies are by ωB97M-V and the learned potential's vibrations, and are unsure by about 10 kJ/mol. ", "forms": [{"form": "[Cu(H₂O)₄]⁺", "spin": "singlet", "shape": "tetrahedral", "donors": {"H₂O": 4}, "free_energy_kJ_per_mol": 0}, {"form": "[Cu(H₂O)₃]⁺", "spin": "singlet", "shape": "trigonal planar", "donors": {"H₂O": 3}, "free_energy_kJ_per_mol": 6}]}, "its_clusters_with_outer_waters": [{"hydrogen_bonds_given_to_the_outer_waters": 8, "hydrogen_bonds_taken_from_them": 4, "ωB97M-V_charge_on_them_e": 0.31, "B3LYP-D4_bonds_to_the_centre_Å": {"H₂O": [2.062, 2.175, 2.176, 2.201]}, "ωB97M-V_chemical_potential_less_that_with_no_outer_waters_kJ_per_mol": -1.8}, {"hydrogen_bonds_given_to_the_outer_waters": 8, "hydrogen_bonds_taken_from_them": 4, "ωB97M-V_charge_on_them_e": 0.32, "B3LYP-D4_bonds_to_the_centre_Å": {"H₂O": [2.064, 2.183, 2.183, 2.208]}, "ωB97M-V_chemical_potential_less_that_with_no_outer_waters_kJ_per_mol": -3.8}]}, {"species": "H₂NSO₃⁻", "spin": "singlet", "most_positive_proton": {"on": "N", "ωB97M-V_charge_e": 0.327, "B3LYP-D4_bond_length_Å": 1.023}, "ωB97M-V_most_negative_donor's_charge_e": -1.08, "ωB97M-V_levels_eV": {"highest filled": -9.889, "lowest empty": 1.047}, "ωB97M-V_dipole_D": 5.49, "ωB97M-V_SMD_solvation_energy_kJ_per_mol": -295.9, "CCSD_T1_diagnostic": 0.0154, "B3LYP-D4_zero_point_energy_kJ_per_mol": 103.3, "symmetry_number": 1, "searched": {"relaxations by the learned potential": 176, "constitutions ranked by DFT": 1, "forms that DFT began to relax": 1}, "its_clusters_with_outer_waters": [{"hydrogen_bonds_given_to_the_outer_waters": 2, "hydrogen_bonds_taken_from_them": 6, "ωB97M-V_charge_on_them_e": -0.24, "ωB97M-V_chemical_potential_less_that_with_no_outer_waters_kJ_per_mol": 7.6}, {"hydrogen_bonds_given_to_the_outer_waters": 2, "hydrogen_bonds_taken_from_them": 6, "ωB97M-V_charge_on_them_e": -0.25, "ωB97M-V_chemical_potential_less_that_with_no_outer_waters_kJ_per_mol": 9.0}, {"hydrogen_bonds_given_to_the_outer_waters": 2, "hydrogen_bonds_taken_from_them": 7, "ωB97M-V_charge_on_them_e": -0.27, "ωB97M-V_chemical_potential_less_that_with_no_outer_waters_kJ_per_mol": 6.2}]}, {"species": "[Cu(H₂NSO₃)(H₂O)₃]", "spin": "singlet", "coordination_number": 4, "shape": "irregular, and nearest to tetrahedral", "bonds_to_the_centre": [{"donor": "amide N of H₂NSO₃", "B3LYP-D4_lengths_Å": [2.032], "ωB97M-V_bond_orders": [0.19]}, {"donor": "H₂O", "B3LYP-D4_lengths_Å": [2.045, 2.303, 2.314], "ωB97M-V_bond_orders": [0.15, 0.07, 0.07]}], "ωB97M-V_charges_e": {"Cu": 0.73, "H₂NSO₃": -0.79, "H₂O, on average": 0.02}, "most_positive_proton": {"on": "O", "ωB97M-V_charge_e": 0.435, "B3LYP-D4_bond_length_Å": 0.971}, "ωB97M-V_levels_eV": {"highest filled": -8.474, "lowest empty": 0.513}, "ωB97M-V_dipole_D": 14.45, "ωB97M-V_SMD_solvation_energy_kJ_per_mol": -148.8, "CCSD_T1_diagnostic": 0.0159, "B3LYP-D4_zero_point_energy_kJ_per_mol": 300.6, "symmetry_number": 3, "searched": {"relaxations by the learned potential": 220, "constitutions ranked by DFT": 21, "forms that DFT began to relax": 9}, "other_forms": [{"form": "[Cu(H₂NSO₃)(H₂O)₂]", "spin": "singlet", "shape": "T-shaped", "donors": {"amide N of H₂NSO₃": 1, "H₂O": 2}}, {"form": "[Cu(H₂NSO₃)(H₂O)]", "spin": "singlet", "shape": "linear", "donors": {"amide N of H₂NSO₃": 1, "H₂O": 1}}], "B3LYP-D4_harmonic_wavenumbers_cm⁻¹": "33i 31 57 65 67 97 113 153 164 172 179 233 280 295 327 340 376 394 411 447 515 543 546 561 581 672 698 716 1028 1043 1115 1204 1207 1543 1584 1586 1588 3444 3515 3557 3566 3752 3813 3814 3824", "B3LYP-D4_atoms_Å": "Cu 0.000 0.000 0.000; O 2.475 -2.252 0.323; S 1.273 -2.717 1.010; N -0.006 -2.030 0.086; O 1.082 -2.137 2.336; O 1.100 -4.160 0.973; H 0.043 -2.418 -0.864; H -0.896 -2.350 0.487; O -0.896 1.707 -0.682; O 0.262 0.537 2.236; O 2.227 0.430 -0.399; H 0.559 -0.360 2.497; H -1.286 1.641 -1.569; H -0.290 2.464 -0.730; H -0.593 0.656 2.677; H 2.580 1.031 0.275; H 2.546 -0.460 -0.137", "forms_compared_with_outer_waters": {"about": "Each is from its own search, and as DFT left it. Their free energies are by ωB97M-V and the learned potential's vibrations, and are unsure by about 10 kJ/mol. ", "forms": [{"form": "[Cu(H₂NSO₃)(H₂O)₃]", "spin": "singlet", "shape": "tetrahedral", "donors": {"amide N of H₂NSO₃": 1, "H₂O": 3}, "free_energy_kJ_per_mol": 0}, {"form": "[Cu(H₂NSO₃)(H₂O)₂]", "spin": "singlet", "shape": "T-shaped", "donors": {"amide N of H₂NSO₃": 1, "H₂O": 2}, "free_energy_kJ_per_mol": 5}]}, "its_clusters_with_outer_waters": [{"hydrogen_bonds_given_to_the_outer_waters": 7, "hydrogen_bonds_taken_from_them": 7, "ωB97M-V_charge_on_them_e": 0.1, "B3LYP-D4_bonds_to_the_centre_Å": {"amide N of H₂NSO₃": [2.025], "H₂O": [2.149, 2.155, 2.301]}, "ωB97M-V_chemical_potential_less_that_with_no_outer_waters_kJ_per_mol": -7.3}], "the_first_cluster's_B3LYP-D4_atoms_Å": "Cu 0.000 0.000 0.000; O 3.278 -1.007 0.000; S 2.367 -2.044 0.464; N 0.931 -1.760 -0.371; O 2.008 -1.932 1.880; O 2.800 -3.405 0.121; H 1.135 -1.803 -1.382; H 0.270 -2.537 -0.172; O -1.431 0.725 -1.439; O -0.933 0.618 1.835; O 1.756 1.482 -0.114; H -0.824 -0.184 2.410; H -1.431 0.073 -2.189; H -0.986 1.540 -1.774; H -1.884 0.642 1.593; H 1.708 1.889 0.782; H 2.483 0.832 -0.086; O -0.483 -1.687 3.183; H 0.343 -1.898 2.701; H -0.180 -1.400 4.079; O -2.643 -2.384 1.513; H -2.905 -1.530 1.109; H -1.982 -2.141 2.195; O 1.119 2.300 2.421; H 0.238 1.870 2.315; H 0.956 3.187 2.774; O 1.059 -2.360 -3.255; H 1.093 -3.292 -2.923; H 1.701 -2.304 -3.978; O 1.112 -5.145 1.703; H 1.221 -6.082 1.481; H 1.807 -4.683 1.193; O 2.519 0.223 3.647; H 2.403 -0.484 2.979; H 2.079 1.008 3.252; O 1.079 -4.743 -1.888; H 1.784 -4.465 -1.273; H 0.262 -4.582 -1.375; O 0.696 -0.713 5.473; H 0.233 0.038 5.874; H 1.392 -0.308 4.893; O 0.278 2.770 -2.097; H 0.073 3.670 -1.802; H 0.913 2.420 -1.433; O -3.309 0.207 0.494; H -4.184 0.617 0.438; H -2.817 0.481 -0.315; O -0.888 -4.000 0.094; H -1.569 -3.460 0.563; H -0.345 -4.433 0.788; O -1.421 -1.201 -3.320; H -1.634 -0.939 -4.228; H -0.529 -1.626 -3.373"}], "run_times": ["a search by a learned potential (OrbMol-v2, with a cheap continuum), with single points by B3LYP-D4 in C-PCM water in PySCF, 3 runs (3 to 16 atoms): 18 to 95 s each on 8 vCPUs (AMD EPYC).", "relaxation of the likeliest forms by B3LYP-D4 in C-PCM water, in PySCF, 3 runs (3 to 13 atoms): 17 to 305 s each on 4 vCPUs (AMD EPYC).", "a search by a learned potential (OrbMol-v2, with a cheap continuum), with single points and forces by B3LYP-D4 in C-PCM water in PySCF (13 atoms): 83 s on 8 vCPUs (AMD EPYC).", "vibrations by B3LYP-D4 in C-PCM water, in PySCF, 6 runs (3 to 13 atoms): 5 to 270 s each on 4 vCPUs (AMD EPYC).", "def2-TZVPD single points in PySCF, in four functionals in SMD water, and in ωB97M-V also in C-PCM and a vacuum, 9 runs (3 to 17 atoms): 11 to 537 s each on 4 vCPUs (AMD EPYC, Intel Xeon).", "a search of outer waters by a learned potential (OrbMol-v2, with a cheap continuum), 9 runs (43 to 53 atoms): 357 to 1,138 s each on 32 vCPUs (AMD EPYC, Intel Xeon).", "relaxation with outer waters by B3LYP-D4 in C-PCM water, in PySCF, 9 runs (43 to 53 atoms): 387 to 1,104 s each on 16 vCPUs (AMD EPYC, Intel Xeon).", "def2-TZVPD single points in PySCF, in three functionals in SMD water, 8 runs (43 to 50 atoms): 456 to 1,348 s each on 16 vCPUs (AMD EPYC).", "vibrations with outer waters by B3LYP-D4 in C-PCM water, in PySCF, 9 runs (43 to 53 atoms): 1,102 to 2,180 s each on 32 vCPUs (AMD EPYC, Intel Xeon).", "a search by a learned potential (OrbMol-v2, with a cheap continuum), with single points and forces by B3LYP-D4 in C-PCM water in PySCF (17 atoms): 241 s on 16 vCPUs (AMD EPYC).", "relaxation of the likeliest forms by B3LYP-D4 in C-PCM water, in PySCF (17 atoms): 502 s on 8 vCPUs (AMD EPYC).", "vibrations by B3LYP-D4 in C-PCM water, in PySCF, 2 runs (14 to 17 atoms): 230 to 359 s each on 16 vCPUs (AMD EPYC).", "def2-TZVPD single points in PySCF, in three functionals in SMD water (53 atoms): 892 s on 32 vCPUs (AMD EPYC)."]}